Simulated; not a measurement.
{"material": "amorphous Nb₅₈La₄₂ oxide", "nominal_atomic_percent": {"La": 13.64, "Nb": 18.83, "O": 67.53}, "how_its_cells_were_made": "The learned potential PET-MAD-S 1.6 cooled 6 melts of about 98 atoms (starting temperature 3700 to 4300 K) at 81 to 94 K/ps, with its pressure corrected to DFT's, to 45% of their starting temperature, and then to 300 K in a few ps. VASP, in r²SCAN+rVV10 without spin, then relaxed each glass's atoms and volume at 0 K. Springs kept the hot anions from pairing. So fast a quench leaves more disorder than a real glass has, and the composition may really crystallise or unmix.", "cell": "Number 3 of 6. One cell's values scatter about the glass's.", "atoms_in_the_cell": {"La": 13, "Nb": 19, "O": 67}, "structure": {"method": "A learned potential's quench, last relaxed in r²SCAN+rVV10 by our DFT code.", "cubic_cell_side_angstrom": 11.439, "positions_angstrom": {"La": [[10.93, 7.93, 2.11], [2.93, 6.72, 3.82], [7.09, 2.23, 1.55], [10.55, 0.35, 1.49], [5.94, 10.0, 6.4], [2.84, 1.61, 6.66], [8.53, 5.24, 4.0], [10.22, 2.65, 9.47], [8.27, 5.58, 7.97], [4.27, 0.05, 10.89], [2.89, 2.76, 2.2], [7.22, 9.35, 2.09], [5.62, 3.6, 5.0]], "Nb": [[9.23, 4.96, 0.49], [0.79, 9.84, 4.84], [10.55, 0.01, 7.19], [6.21, 8.51, 9.72], [5.19, 6.51, 6.57], [2.74, 2.95, 9.87], [0.61, 10.38, 10.22], [7.79, 0.16, 10.15], [5.77, 5.61, 1.41], [4.37, 5.43, 9.54], [5.96, 2.84, 8.57], [9.32, 8.44, 10.67], [10.95, 3.06, 6.03], [2.39, 9.85, 2.14], [9.38, 8.22, 5.36], [11.25, 3.94, 2.43], [4.67, 0.46, 3.73], [2.04, 5.32, 7.1], [8.24, 1.3, 4.68]], "O": [[7.82, 8.76, 6.11], [10.2, 5.7, 2.36], [9.32, 6.89, 0.43], [5.38, 6.39, 10.81], [1.43, 4.75, 2.76], [0.27, 10.51, 3.23], [6.38, 1.61, 3.91], [5.35, 2.28, 6.92], [3.2, 3.88, 8.05], [1.01, 2.99, 9.53], [8.06, 3.13, 5.14], [9.44, 6.49, 6.0], [8.76, 7.9, 3.62], [1.11, 10.37, 0.83], [6.06, 7.52, 8.07], [2.47, 9.24, 4.22], [7.74, 3.17, 8.48], [9.18, 0.59, 8.32], [11.32, 0.59, 10.66], [8.6, 0.67, 2.89], [6.08, 7.19, 2.23], [11.33, 10.28, 8.41], [6.48, 4.47, 2.88], [5.79, 10.4, 3.69], [4.96, 3.55, 10.13], [10.12, 1.33, 5.43], [8.7, 7.65, 9.15], [0.07, 1.68, 7.46], [7.31, 8.49, 11.28], [3.52, 1.45, 8.93], [0.46, 2.17, 2.37], [0.74, 5.66, 8.17], [9.17, 10.3, 10.28], [1.74, 6.48, 5.67], [1.33, 3.6, 6.1], [4.09, 5.06, 1.91], [10.01, 3.96, 7.25], [10.94, 3.99, 0.47], [6.75, 5.73, 5.83], [4.06, 5.29, 5.61], [9.06, 3.54, 2.04], [6.81, 10.11, 8.9], [4.9, 1.38, 1.84], [7.62, 0.12, 5.88], [5.78, 4.9, 8.17], [10.59, 3.88, 4.33], [2.88, 0.15, 3.01], [6.19, 1.16, 9.56], [2.9, 4.89, 10.51], [11.31, 8.15, 4.55], [3.77, 2.31, 4.34], [2.85, 1.94, 0.04], [4.81, 7.95, 5.53], [9.27, 4.78, 10.08], [10.27, 10.0, 5.87], [4.63, 9.14, 10.16], [7.27, 4.67, 0.47], [2.32, 10.55, 9.81], [3.61, 6.44, 8.03], [8.66, 1.58, 11.08], [1.13, 11.19, 6.1], [4.3, 0.04, 5.59], [1.87, 7.99, 2.1], [11.23, 8.59, 10.72], [3.97, 9.83, 1.3], [9.46, 9.53, 1.32], [6.83, 11.18, 0.26]]}}, "density": {"method": "The volume that VASP's r²SCAN+rVV10 gave after the learned potential's quench.", "known_error": "It was 4% from the measured density (root mean square) in 45 oxide glasses and dense films.", "g_per_cm3": 5.15}, "thermal_conductivity": {"method": "Calculated by the harmonic theory of Allen and Feldman, in r²SCAN+rVV10 without spin, by our plane-wave PAW DFT code. That relaxed the cell's atoms again at its volume, to 0.003 eV/Å, and found its force constants by perturbation theory, at 500 eV and Γ. They were interpolated to 4×4×4 wavevectors, with the long-ranged forces of the Born charges. A mode's diffusivity sums its couplings to the others by the heat flux, and we gave that sum's delta function a Gaussian's standard deviation of 0.98 meV, which is four spacings of the lower half of the modes. The modes have Bose–Einstein statistics, and the structure is frozen at every temperature. Anharmonicity, the long free paths of sound waves, any electrons' heat and a film's interfaces are left out.", "known_error": "It usually reads low, and it failed its check on films. For about 55 bulk oxide glasses at room temperature, it gave a median 0.8 of the measured value, and 0.65 to 1.1 for eight in ten. About a quarter of those were measured as diffusivities, which we multiplied by our own heat capacities. For 19 oxide and nitride films the median was 0.8 too, but that range was 0.5 to 1.6, and it predicted the changes between one laboratory's films no better than assuming none. In–Zn and In–Ga–Zn oxides read 0.45 to 0.75, and no oxide of Hf or Zr could be checked. Other temperatures are nearly unchecked, and the cold values can be much lower still, as Si₃N₄'s was at 100 K.", "cautions": ["Some of these results are doubtful; see the notes after them."], "at_300_k_w_per_m_k": 0.681, "along_x_y_and_z_at_300_k_w_per_m_k": [0.663, 0.692, 0.688], "by_temperature_w_per_m_k": {"100 K": 0.373, "150 K": 0.493, "200 K": 0.577, "250 K": 0.637, "300 K": 0.681, "400 K": 0.736, "500 K": 0.767, "600 K": 0.787}, "notes_on_the_results": {"cautions": ["In this cell, some interpolated modes away from Γ are imaginary, and are left out."]}}, "dielectric_response": {"method": "Perturbation theory in r²SCAN+rVV10 by our DFT code, on a shifted 2×2×2 mesh, with the ions' part from the harmonic modes at Γ. One soft mode can dominate that part in a cell.", "known_error": "These weren't themselves checked against measurements. In 356 oxide cells both constants were a median 2% above those of a method in VASP, whose static constant erred by about 25% against measured oxides. That one was 1.6 to 1.8 times too high for five of nine films with much La or Zr, and only 0.4 to 0.6 of the four highest measured constants, those of Nb₂O₅, SrTa₂O₆, LaLuO₃ and a bismuth borate.", "electronic_dielectric_constant": 4.18, "static_dielectric_constant": 26.8, "mean_born_charges_e": {"La": 4.39, "Nb": 5.42, "O": -2.39}}, "run_times": ["r²SCAN+rVV10 relaxation, perturbation theory with a field and Allen–Feldman sums in our DFT code (99 atoms): 646 s on 16 vCPUs (AMD EPYC)."]}